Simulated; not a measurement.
{"material": "amorphous SiO₂/largely crystalline HfO₂ with an oxide layer of 50% Li and 50% U", "family": "dipole layers between amorphous silica and largely crystalline hafnia", "design": {"dopant": "Li", "codopant": "U", "share": 50}, "added_cations_1e14_per_cm2": {"Li": 3.63, "U": 3.63}, "method": "Learned potentials made this structure. NEP89 quenched the two films, and PET-MAD relaxed them, and then, with every mass set to 25 u, melted the middle of the stack at 5000 K, held it at 3200 K for 4.5 ps, cooled it to 1400 K in 9 ps and then to 100 K, and relaxed it. r²SCAN at 500 eV (PAW, Γ point, dipole correction) then relaxed it for up to 12 steps, towards 0.12 eV/Å. Atoms tagged 0 stayed where the potentials put them, and those tagged 2 moved as one body. The undoped stacks' and crystalline oxides' values were calculated beforehand in the DFT code, with the same PAW files. A threshold shift is the vacuum step of a blank, which is the same stack with a layer of HfO₂, less this stack's.", "check_against_measurements": "This method missed its check: for six elements, differences between mean shifts were 0.32 V off, where 0.25 was allowed and predicting no change gives 0.44. That supports a large change's direction, and not its size. The other quantities are unchecked. No measured shift was compared for Li. No measured shift was compared for U.", "limits": "There is no silicon channel, gate metal or fixed charge, and the layer was put at the interface by hand. The potentials have no explicit long-range electrostatics. PET-MAD's energies favour large dipoles more than r²SCAN's do, so it probably exaggerates differences between layers. The slab's free faces can set its gap. The melt's height is fixed by an assumed volume for each oxide, which the added thickness mostly repeats.", "note": "This is one small glass. Its step scatters from glass to glass by 0.6 to 1.2 V, depending on the layer, so only the mean of many is a prediction. A state's shares are as the DFT code divides it among the atoms, and another division would give other shares.", "zero_of_the_shifts": "The blank only adds HfO₂ to HfO₂, which should shift nothing, yet its vacuum step lies 0.26 ± 0.05 V from that of the stack with no layer, for an unknown cause. So the zero of these shifts is unsure by about that much, and those from the blank were mostly more negative than the measured ones.", "threshold_shift_of_all_cells_V": {"mean": -0.603, "standard_error": 0.077, "cells": 122, "mean_from_the_stack_with_no_layer": -0.338}, "r2SCAN": {"vacuum_step_hafnia_less_silica_eV": 0.885, "slab_gap_eV": 0.757, "highest_filled_state_shares": {"O": 0.95, "Si": 0.0, "Hf": 0.05, "U": 0.0, "Li": 0.0}, "lowest_empty_state_shares": {"O": 0.09, "Si": 0.0, "Hf": 0.0, "U": 0.91, "Li": 0.0}, "threshold_shift_V": -1.659, "largest_force_left_eV_per_angstrom": 0.622, "dopants": {"Li": {"effective_coordination_number": 3.12, "oxygen_bond_angstrom": 1.972, "share_of_its_oxygens_on_Si": 0.36, "share_of_its_oxygens_on_Hf": 0.64}, "U": {"effective_coordination_number": 4.07, "oxygen_bond_angstrom": 1.977, "share_of_its_oxygens_on_Si": 0.33, "share_of_its_oxygens_on_Hf": 0.39}}, "Si_O_Si_bridges": 44, "oxygens_on_one_Si": 9, "O_O_bonds": 0}, "structure_from_the_learned_potentials": {"cell_angstrom": [10.5, 10.5, 29.0], "elements": "O O O O O O Si O O O O Si O Si O O O O O O Si Si O O O Si O O Si Si O O Si O O O Si Si O O O Si O Si O Si O O O O O Si Si Si O O Si Si O Si O Si O Si O O O Si O O O Si O O O Hf O O O Hf Hf Hf O O O Hf Hf O O O O O O O O O O O Hf O O Hf O Hf O Hf O O Hf Hf O O Hf O O Hf Hf Hf O O O O O Hf Hf Hf O O O O O O Hf O O O Hf Hf O O Hf Hf O O O O U Li O Li O Li O O O U O O O U O O O Li U O", "tags": "1000110101101101010001000110101111010011010010111001100011011011001000101211222212112122121222211111122121122121211221122221211112122112111222121111111111111111111111", "positions_angstrom": [[9.691, 6.245, 18.024], [0.661, 9.747, 8.134], [6.392, 0.08, 5.869], [7.056, 6.276, 7.759], [4.286, 3.913, 16.549], [6.593, 4.322, 9.525], [3.548, 4.322, 8.38], [10.402, 5.365, 12.754], [1.014, 5.761, 5.511], [0.883, 9.692, 10.74], [6.23, 7.643, 13.104], [2.032, 4.522, 5.81], [4.443, 2.467, 13.963], [7.244, 9.381, 9.814], [0.21, 8.219, 6.016], [8.583, 2.09, 9.385], [8.786, 9.761, 6.858], [3.582, 5.392, 9.576], [6.623, 9.384, 8.283], [3.448, 2.837, 9.028], [7.683, 5.137, 8.69], [7.108, 7.203, 11.781], [4.848, 4.446, 7.411], [6.923, 8.059, 5.933], [3.56, 4.6, 5.158], [10.268, 6.334, 9.518], [4.879, 4.074, 11.456], [0.083, 6.417, 7.922], [1.439, 10.405, 9.407], [8.781, 2.547, 7.883], [8.853, 9.32, 10.055], [2.424, 4.706, 11.908], [4.828, 6.818, 13.407], [7.028, 5.579, 11.74], [0.452, 0.403, 5.755], [2.635, 5.498, 15.139], [10.4, 6.648, 6.312], [6.131, 1.59, 6.436], [0.749, 5.149, 10.041], [8.526, 7.844, 12.174], [1.228, 3.154, 5.361], [2.842, 0.766, 16.638], [7.602, 1.926, 6.995], [0.953, 1.858, 6.322], [0.042, 7.464, 10.597], [5.069, 4.354, 5.804], [8.72, 5.875, 9.682], [6.565, 8.056, 10.494], [7.197, 2.813, 11.544], [2.431, 1.623, 6.931], [10.278, 2.245, 7.376], [0.32, 1.617, 11.358], [7.93, 1.581, 10.783], [3.51, 1.493, 8.124], [5.62, 2.829, 5.484], [5.017, 1.381, 7.59], [9.924, 8.846, 11.28], [6.452, 4.189, 11.142], [8.871, 6.285, 5.826], [3.769, 5.227, 11.183], [0.926, 1.435, 9.804], [7.275, 6.494, 6.167], [8.76, 4.927, 15.487], [0.81, 4.68, 11.644], [2.263, 4.556, 7.422], [8.531, 4.134, 7.751], [6.898, 0.344, 10.528], [10.399, 9.663, 6.688], [6.222, 5.468, 5.412], [3.064, 0.186, 8.933], [9.905, 9.531, 12.821], [7.186, 9.444, 6.748], [3.793, 7.763, 14.187], [4.223, 10.159, 23.83], [9.938, 2.137, 14.942], [9.495, 7.384, 19.755], [9.459, 2.512, 21.828], [7.719, 7.718, 23.784], [7.725, 10.161, 23.833], [5.97, 3.76, 23.412], [5.936, 1.192, 19.38], [7.722, 1.101, 22.307], [9.961, 1.134, 17.894], [7.769, 1.258, 20.176], [4.221, 2.466, 23.779], [0.814, 10.266, 18.632], [4.225, 6.346, 22.306], [9.472, 10.482, 22.019], [0.692, 6.384, 20.164], [4.22, 4.909, 23.838], [6.416, 5.399, 17.12], [2.465, 2.506, 21.827], [0.725, 4.906, 23.842], [9.467, 7.76, 21.827], [5.974, 10.483, 22.015], [8.441, 3.122, 17.957], [0.726, 4.336, 16.68], [9.263, 1.172, 11.593], [2.42, 2.525, 19.734], [7.765, 6.608, 20.18], [0.762, 1.162, 20.163], [5.975, 9.011, 23.405], [5.968, 2.509, 21.824], [4.94, 4.739, 18.301], [7.72, 4.91, 23.842], [9.438, 2.312, 19.439], [0.532, 3.614, 19.497], [0.715, 2.464, 23.783], [9.469, 3.76, 23.417], [5.925, 9.542, 16.874], [5.974, 5.23, 22.022], [4.067, 1.356, 20.211], [7.722, 6.349, 22.312], [4.617, 6.494, 19.524], [7.029, 2.469, 15.365], [2.476, 9.008, 23.405], [0.726, 6.343, 22.31], [8.225, 8.948, 14.132], [9.297, 10.199, 15.358], [2.481, 7.755, 21.82], [7.715, 2.467, 23.785], [4.229, 7.716, 23.778], [9.474, 5.233, 22.03], [3.693, 8.142, 18.841], [4.222, 1.097, 22.305], [1.077, 5.284, 18.478], [9.79, 9.114, 18.96], [8.336, 7.398, 15.178], [2.406, 1.414, 18.065], [0.731, 7.714, 23.777], [7.13, 8.11, 17.589], [2.474, 5.228, 22.02], [9.473, 9.012, 23.41], [1.682, 9.517, 14.261], [5.105, 5.392, 14.098], [0.723, 10.155, 23.836], [8.015, 6.502, 16.911], [8.339, 1.741, 16.51], [2.933, 4.311, 18.924], [2.47, 10.48, 22.016], [0.721, 1.096, 22.31], [2.471, 3.759, 23.412], [2.214, 1.649, 15.44], [5.975, 7.758, 21.82], [5.169, 9.573, 18.93], [4.144, 8.254, 16.791], [3.532, 3.865, 14.689], [0.846, 3.299, 9.274], [1.816, 9.914, 16.748], [6.29, 7.648, 19.903], [1.244, 1.21, 12.576], [5.694, 1.244, 14.901], [0.223, 3.222, 11.303], [4.238, 6.597, 11.87], [2.208, 9.157, 19.471], [0.538, 0.5, 14.46], [4.386, 0.458, 16.421], [0.692, 7.117, 15.307], [5.655, 3.076, 18.92], [2.382, 7.754, 15.743], [2.234, 6.893, 17.715], [6.908, 0.659, 17.598], [1.393, 3.614, 13.955], [6.566, 4.238, 15.518], [0.004, 4.57, 14.834], [6.624, 9.817, 14.986]]}, "structure_after_r2SCAN": {"cell_angstrom": [10.5, 10.5, 29.0], "elements": "O O O O O O Si O O O O Si O Si O O O O O O Si Si O O O Si O O Si Si O O Si O O O Si Si O O O Si O Si O Si O O O O O Si Si Si O O Si Si O Si O Si O Si O O O Si O O O Si O O O Hf O O O Hf Hf Hf O O O Hf Hf O O O O O O O O O O O Hf O O Hf O Hf O Hf O O Hf Hf O O Hf O O Hf Hf Hf O O O O O Hf Hf Hf O O O O O O Hf O O O Hf Hf O O Hf Hf O O O O U Li O Li O Li O O O U O O O U O O O Li U O", "tags": "1000110101101101010001000110101111010011010010111001100011011011001000101211222212112122121222211111122121122121211221122221211112122112111222121111111111111111111111", "positions_angstrom": [[10.239, 5.639, 18.04], [0.661, 9.747, 8.134], [6.392, 0.08, 5.869], [7.056, 6.276, 7.759], [5.183, 3.062, 16.701], [6.632, 4.246, 9.488], [3.548, 4.322, 8.38], [10.598, 5.158, 12.92], [1.014, 5.761, 5.511], [0.947, 9.583, 10.69], [6.392, 7.37, 13.153], [2.032, 4.522, 5.81], [4.965, 2.083, 14.048], [7.309, 9.295, 9.812], [0.21, 8.219, 6.016], [8.662, 2.048, 9.384], [8.786, 9.761, 6.858], [3.634, 5.4, 9.561], [6.623, 9.384, 8.283], [3.448, 2.837, 9.028], [7.683, 5.137, 8.69], [7.223, 7.076, 11.775], [4.848, 4.446, 7.411], [6.923, 8.059, 5.933], [3.56, 4.6, 5.158], [10.282, 6.248, 9.51], [4.915, 3.931, 11.348], [0.083, 6.417, 7.922], [1.469, 10.365, 9.397], [8.781, 2.547, 7.883], [8.922, 9.16, 10.043], [2.437, 4.593, 11.744], [5.039, 6.473, 13.42], [7.112, 5.454, 11.67], [0.452, 0.403, 5.755], [3.623, 4.988, 15.957], [10.4, 6.648, 6.312], [6.131, 1.59, 6.436], [0.607, 4.945, 10.021], [8.668, 7.666, 12.156], [1.228, 3.154, 5.361], [3.33, 0.179, 16.641], [7.602, 1.926, 6.995], [0.953, 1.858, 6.322], [0.183, 7.324, 10.601], [5.069, 4.354, 5.804], [8.704, 5.921, 9.661], [6.635, 7.992, 10.542], [7.278, 2.723, 11.52], [2.431, 1.623, 6.931], [10.278, 2.245, 7.376], [0.395, 1.466, 11.408], [8.026, 1.491, 10.782], [3.51, 1.493, 8.124], [5.62, 2.829, 5.484], [5.017, 1.381, 7.59], [10.034, 8.702, 11.262], [6.495, 4.073, 11.106], [8.871, 6.285, 5.826], [3.822, 5.114, 11.159], [0.942, 1.369, 9.827], [7.275, 6.494, 6.167], [9.191, 4.302, 15.629], [0.837, 4.55, 11.644], [2.263, 4.556, 7.422], [8.531, 4.134, 7.751], [6.995, 0.264, 10.502], [10.399, 9.663, 6.688], [6.222, 5.468, 5.412], [3.064, 0.186, 8.933], [10.144, 9.299, 12.823], [7.186, 9.444, 6.748], [4.137, 7.342, 14.432], [4.848, 9.481, 23.858], [10.503, 1.684, 14.881], [10.081, 6.766, 19.807], [10.084, 1.835, 21.856], [8.344, 7.041, 23.812], [8.35, 9.484, 23.861], [6.595, 3.082, 23.44], [6.541, 0.734, 19.578], [8.347, 0.424, 22.336], [10.529, 0.574, 17.911], [8.42, 0.604, 20.228], [4.845, 1.788, 23.808], [1.318, 9.673, 18.632], [4.85, 5.668, 22.335], [10.097, 9.804, 22.047], [1.253, 5.709, 20.194], [4.844, 4.232, 23.866], [6.934, 4.918, 17.315], [3.09, 1.828, 21.855], [1.35, 4.228, 23.87], [10.092, 7.082, 21.855], [6.599, 9.805, 22.043], [8.898, 2.435, 17.988], [1.208, 3.776, 16.657], [9.335, 1.0, 11.591], [2.971, 1.88, 19.778], [8.371, 5.951, 20.184], [1.328, 0.56, 20.172], [6.6, 8.334, 23.433], [6.593, 1.832, 21.852], [5.486, 4.193, 18.487], [8.345, 4.233, 23.87], [9.989, 1.729, 19.48], [1.084, 3.0, 19.526], [1.34, 1.786, 23.811], [10.094, 3.083, 23.445], [6.356, 8.94, 17.099], [6.599, 4.553, 22.051], [4.64, 0.745, 20.218], [8.347, 5.672, 22.34], [5.1, 5.826, 19.781], [7.638, 1.713, 15.402], [3.101, 8.33, 23.433], [1.351, 5.666, 22.338], [8.662, 8.48, 14.27], [9.808, 9.698, 15.445], [3.106, 7.077, 21.848], [8.34, 1.79, 23.813], [4.854, 7.039, 23.806], [10.098, 4.556, 22.058], [4.17, 7.562, 19.251], [4.847, 0.419, 22.333], [1.59, 4.634, 18.518], [10.336, 8.471, 18.915], [8.921, 6.866, 15.202], [2.95, 0.808, 18.08], [1.355, 7.036, 23.805], [7.702, 7.587, 17.668], [3.098, 4.55, 22.048], [10.098, 8.335, 23.438], [2.031, 9.096, 14.126], [5.284, 4.98, 13.932], [1.348, 9.477, 23.864], [8.546, 5.98, 16.974], [8.826, 0.924, 16.613], [3.471, 3.666, 18.88], [3.095, 9.802, 22.044], [1.346, 0.418, 22.338], [3.096, 3.082, 23.441], [2.757, 1.133, 15.466], [6.6, 7.081, 21.848], [5.686, 8.885, 19.136], [4.638, 7.606, 17.115], [4.181, 3.389, 15.028], [0.786, 3.167, 9.29], [2.296, 9.326, 16.718], [6.896, 7.044, 19.954], [1.42, 1.001, 12.522], [6.173, 0.632, 14.994], [0.259, 3.064, 11.474], [4.316, 6.429, 11.938], [2.679, 8.672, 19.603], [1.02, 0.079, 14.41], [4.847, -0.226, 16.422], [1.352, 6.348, 15.404], [6.306, 2.633, 19.172], [2.944, 7.112, 16.087], [2.655, 6.434, 18.017], [7.308, 0.097, 17.764], [2.054, 3.596, 14.118], [7.259, 3.249, 16.316], [0.403, 4.129, 14.889], [7.112, 9.253, 15.212]]}, "run_times": ["melt and quench of 2 cells with the learned potential PET-MAD, 64 runs (166 atoms): 2,204 to 5,526 s each on 4 vCPUs (AMD EPYC, Intel Xeon).", "r²SCAN relaxation, 127 runs (166 atoms): 460 to 5,782 s each on 16 vCPUs (AMD EPYC, Intel Xeon).", "HSE06 single point, 4 runs (166 atoms): 668 to 1,312 s each on 16 vCPUs (AMD EPYC, Intel Xeon)."]}